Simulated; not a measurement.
{"material": "amorphous InGaZnO₄", "defect": "Os in place of In", "method": "These results are calculated by density functional theory, in the hybrid HSE06 unless a key names another functional. The film is modelled by 6 periodic cells, with no surface, which were chosen from 8 for a low energy and a wide gap. First the learned potential PET-MAD-S 1.6 quenched them from the melt at about 60 K/ps, with springs to keep hot anions from pairing. r²SCAN then aged each by keeping whichever of over 100 local disturbances lowered it, and r²SCAN+rVV10 relaxed it to zero stress. Plain r²SCAN then relaxed its atoms once more. Each site is a random In atom of a cell. The film only relaxes about the defect, and isn't melted or annealed with it, so an impurity that was there during growth may be bonded otherwise. Our plane-wave PAW DFT code relaxed each charge at fixed volume and spin, first in r²SCAN (500 eV) from distorted starts and from the neighbouring charges' structures, and then in HSE06 (450 eV) from the best of those, at the k-point (¼, ¼, ¼), with Γ too for the band edges. Spin–orbit coupling and zero-point motion are left out. Charged cells have Kumagai and Oba's correction, and vertical levels that of Gake et al., both in our own code, with the film's dielectric constants from perturbation theory in r²SCAN, at Γ in one to three of its cells.", "known_error": "In our tests, mostly on vacancies, H and main-group guests in oxides and nitrides, a site's thermodynamic level in HSE06 moved by 0.05 eV in VASP at the same structures (root mean square), by 0.2 in a cell four times as large, and by 0.2 with 60% more starts, which moved a mean of six sites by 0.1. Most hardly moved, and a few by 1 eV or more. Those starts moved HSE06's vertical levels by 0.4 eV, and formation energies in both HSE06 and r²SCAN by 0.2, apart from two sites in Si₃N₄. Where we compared them, HSE06's gaps of such cells lay from about 1.5 eV under measured ones (SiO₂ and AlN) to about 1 over (Nb₂O₅), so whether a level near an edge is in a real film's gap isn't settled.", "check_against_measurements": "In HSE06, eleven vertical levels in amorphous oxides were 0.9 eV from measured absorption, photoemission and detrapping energies (root mean square), which misses our bar of 0.6, though an absorption also has the attraction that these leave out. The error in a change was 1.2 eV, against 2.1 for predicting none. HSE06's thermodynamic levels in two silicate glasses failed against redox potentials in melts: under 80% of pairs were in order, and changes were worse than predicting none. A melt compensates each charge and these cells don't, and the errors follow the defect's charge, by about 1 eV for each unit.", "definitions": "A level is the Fermi level at which two relaxed charges are equal in energy, whatever barrier lies between them. A vertical level keeps the atoms of its first charge, and has no attraction between electron and hole. Each method's edges are its own highest filled and lowest empty levels of the same cell with nothing added. They can be tail states, and they and the film's own traps can lie on the miscoordinated atoms that a fast quench leaves. U is the level at which a charge gains an electron less that at which it loses one. It is given only at sites where every carrier is on or beside the defect, and the spin on the Os changes in both steps with no bond between anions made or broken, so its mean needn't be the difference of the mean levels. A carrier counts as spread if under about half of it lies in a sphere of 15 atoms' volume. So small a cell can't hold a shallow, hydrogen-like state. A state with no unpaired electron is spin-restricted. Each method has its own state of each charge, which is the lowest that it found, except that one with a spread carrier has to be 0.7 eV lower to count, and one with a carrier trapped elsewhere 0.5 eV. Charges that weren't tried can be lower, as the film itself can trap further carriers. A bond is any contact within 0.45 Å of the covalent radii's sum that no third atom bridges at over 80°. Formation energies have the Fermi level at the method's own valence edge, and exchange atoms with hcp Os and tetragonal In. They leave out what the glass itself gained, where undoing the defect shows a gain. If the Os held all the change, its formal valence would be the charge plus 3. An atom's spin or share is that in its Voronoi cell.", "charges_tried": ["+3", "+2", "+1", "0", "−1"], "site": "1 of 6", "place_angstrom": [-0.2, 1.94, 5.29], "bonds_of_the_In_that_was_there_in_r2scan": "O at 2.07, O at 2.15, O at 2.18, O at 2.23, O at 2.24, O at 2.27 Å", "the_host_cells_atoms_by_number_of_bonds_in_r2scan": {"Ga": {"4": 6, "5": 8, "6": 1}, "In": {"5": 6, "6": 9}, "O": {"2": 1, "3": 20, "4": 38, "5": 1}, "Zn": {"4": 11, "5": 3, "6": 1}}, "structure_before_relaxing_made_from_the_r2scan_host": {"lattice_angstrom": [[10.942, -0.154, -0.306], [-0.154, 10.827, 0.158], [-0.302, 0.157, 10.75]], "positions_angstrom": {"Ga1": [3.92, 10.62, 8.98], "Ga2": [4.67, 2.75, 1.48], "Ga3": [8.18, 0.43, 5.32], "Ga4": [5.01, 9.77, 6.33], "Ga5": [0.41, 10.18, 9.8], "Ga6": [4.98, 7.7, 8.51], "Ga7": [7.88, 6.59, 10.1], "Ga8": [2.89, 10.76, 1.01], "Ga9": [5.82, 5.01, 3.67], "Ga10": [0.45, 5.38, 10.34], "Ga11": [8.26, 3.6, 6.56], "Ga12": [8.92, 6.56, 2.73], "Ga13": [6.26, 7.88, 3.9], "Ga14": [7.44, 6.81, 6.64], "Ga15": [8.37, 9.06, 1.46], "In16": [5.55, 2.37, 5.08], "In17": [5.66, 10.84, 2.97], "In18": [5.35, 5.43, 0.11], "In19": [1.69, 7.91, 7.05], "In20": [1.86, 0.28, 6.72], "In21": [2.35, 1.67, 3.27], "In22": [3.07, 6.03, 2.58], "In23": [0.12, 4.09, 2.6], "In24": [2.75, 7.51, -0.29], "In25": [2.45, 4.02, 5.53], "In26": [0.57, 8.9, 2.4], "In27": [7.82, 9.44, 8.82], "In28": [8.68, 3.73, 10.2], "In29": [10.15, 1.23, 0.97], "O30": [9.84, 9.07, 9.24], "O31": [10.08, 5.34, 3.38], "O32": [4.79, 6.64, 4.02], "O33": [7.09, 9.92, 10.76], "O34": [3.82, 6.34, 9.24], "O35": [3.52, 3.52, 7.54], "O36": [9.29, 3.31, 8.1], "O37": [1.39, 9.42, 11.23], "O38": [9.79, 8.13, 3.26], "O39": [4.58, 4.26, 5.17], "O40": [9.6, 5.67, 9.81], "O41": [1.33, 4.12, 9.21], "O42": [6.87, 3.57, 4.03], "O43": [8.33, 0.29, 7.45], "O44": [0.33, 1.56, 7.42], "O45": [2.93, 1.9, 1.26], "O46": [1.66, 6.07, 0.93], "O47": [4.3, 7.04, 1.15], "O48": [4.81, 9.42, 4.46], "O49": [6.53, 3.07, 7.01], "O50": [3.78, 11.0, 7.17], "O51": [2.11, 4.25, 3.4], "O52": [8.77, 2.26, 5.42], "O53": [2.21, -0.34, 2.62], "O54": [9.93, 10.03, 1.48], "O55": [2.04, 1.89, 5.3], "O56": [8.43, 5.36, 6.09], "O57": [6.29, 0.52, 5.81], "O58": [7.02, 4.96, 10.36], "O59": [2.82, 0.84, 9.75], "O60": [5.72, 6.28, 7.21], "O61": [6.14, 7.41, 10.08], "O62": [4.22, 3.69, 10.53], "O63": [6.76, 8.94, 2.45], "O64": [2.45, 5.96, 6.43], "O65": [1.06, 6.87, 9.0], "O66": [7.18, 8.17, 5.47], "O67": [4.83, 4.52, 2.15], "O68": [5.95, 9.24, 7.88], "O69": [6.26, 1.79, 1.43], "O70": [7.18, 6.3, 3.23], "O71": [4.48, 1.68, 3.42], "O72": [1.47, 9.47, 5.53], "O73": [0.13, 1.08, 10.25], "O74": [8.47, 7.42, 11.72], "O75": [7.66, 0.65, 3.5], "O76": [-0.36, 7.47, 6.56], "O77": [9.75, 10.63, 5.23], "O78": [3.97, 8.96, 9.68], "O79": [1.44, 9.65, 8.36], "O80": [11.18, 1.84, 2.84], "O81": [5.44, 1.08, 9.13], "O82": [4.58, 10.18, 1.33], "O83": [0.31, 4.06, 5.92], "O84": [2.0, 7.68, 3.3], "O85": [8.15, 7.33, 8.29], "O86": [9.11, 3.06, 1.6], "O87": [3.84, 8.24, 6.88], "O88": [8.72, 1.49, -0.64], "O89": [0.32, 3.55, 0.58], "Zn90": [0.23, 3.51, 7.78], "Zn91": [1.79, 2.4, -0.31], "Zn92": [9.68, 1.3, 8.42], "Zn93": [5.19, 4.44, 7.19], "Zn94": [7.72, 2.47, 2.73], "Zn95": [6.65, 0.99, 10.67], "Zn96": [2.66, 5.19, 8.29], "Zn97": [6.65, 1.21, 7.69], "Zn98": [10.31, 8.85, 5.02], "Zn99": [5.57, 8.6, 0.63], "Zn100": [10.29, 5.62, 5.32], "Zn101": [4.0, 2.49, 9.1], "Zn102": [2.89, 9.17, 4.14], "Zn103": [4.2, 6.64, 5.83], "Zn104": [10.15, 7.34, 8.29], "Os105": [-0.2, 1.94, 5.29]}}, "gap_in_hse06_ev": 2.77, "gap_in_r2scan_ev": 1.57, "levels": [{"charges": "+3/+2", "above_valence_edge_in_hse06_ev": 1.3, "below_conduction_edge_in_hse06_ev": 1.47, "above_valence_edge_in_r2scan_ev": 0.68}, {"charges": "+2/+1", "above_valence_edge_in_hse06_ev": 1.88, "below_conduction_edge_in_hse06_ev": 0.89, "above_valence_edge_in_r2scan_ev": 0.93}, {"charges": "+1/0", "above_valence_edge_in_hse06_ev": 2.95, "below_conduction_edge_in_hse06_ev": -0.18, "above_valence_edge_in_r2scan_ev": 2.14, "notes_on_hse06": ["Here it lies above the conduction edge, so charge 0 is at best metastable."]}, {"charges": "0/−1", "above_valence_edge_in_hse06_ev": 3.78, "below_conduction_edge_in_hse06_ev": -1.01, "above_valence_edge_in_r2scan_ev": 2.75, "notes_on_hse06": ["Here it lies above the conduction edge, so charge −1 is at best metastable."]}], "vertical_levels": [{"from_charge": "+3", "to_charge": "+2", "above_valence_edge_in_hse06_ev": 2.22, "below_conduction_edge_in_hse06_ev": 0.55}, {"from_charge": "+2", "to_charge": "+3", "above_valence_edge_in_hse06_ev": 0.46, "below_conduction_edge_in_hse06_ev": 2.31}, {"from_charge": "+1", "to_charge": "+2", "above_valence_edge_in_hse06_ev": 0.8, "below_conduction_edge_in_hse06_ev": 1.97}, {"from_charge": "0", "to_charge": "+1", "above_valence_edge_in_hse06_ev": 2.07, "below_conduction_edge_in_hse06_ev": 0.7}, {"from_charge": "−1", "to_charge": "0", "above_valence_edge_in_hse06_ev": 2.91, "below_conduction_edge_in_hse06_ev": -0.14, "notes_on_hse06": ["Here it lies within the conduction band."]}], "u_by_charge_in_hse06_ev": {"+2": 0.58, "+1": 1.08, "0": 0.83}, "states_in_hse06": [{"charge": "+3", "unpaired_electrons": 0, "carriers": "on or beside the defect", "lowest_of_the_charges_tried_at_fermi_levels": "below 1.30 eV", "formation_energy_in_r2scan_ev": 0.11, "correction_included_in_hse06_ev": 1.29, "bonds_of_the_added_Os": "O at 1.69, O at 1.85, O at 1.88, O at 1.95, O at 2.08, O at 2.14 Å", "other_minima": [{"uncorrected_energy_over_this_in_hse06_ev": 0.38, "unpaired_electrons": 2}], "unpaired_electrons_tried_in_either_method": [0, 2, 4], "starts": {"HSE06": 3, "r²SCAN": 17}, "largest_force_ev_per_angstrom": 0.01, "relaxed_positions_of_atoms_that_moved_over_0.15_angstrom": {"Ga2": [4.87, 2.83, 1.29], "Ga5": [0.54, 10.36, 9.66], "Ga10": [0.31, 5.64, 10.33], "In19": [1.76, 7.91, 6.89], "In20": [1.97, 0.23, 6.45], "In21": [2.4, 1.87, 3.1], "In23": [0.19, 4.28, 2.49], "In28": [8.33, 3.65, 10.19], "In29": [10.15, 1.2, 0.8], "O30": [9.88, 9.34, 9.1], "O40": [9.46, 5.42, 10.07], "O41": [1.17, 4.17, 9.5], "O44": [0.37, 1.64, 7.23], "O45": [3.31, 1.85, 1.17], "O46": [1.32, 5.6, 1.24], "O47": [4.09, 7.0, 1.11], "O52": [8.84, 2.19, 5.66], "O55": [1.79, 1.86, 5.15], "O58": [6.88, 5.0, 10.38], "O62": [4.29, 3.74, 10.37], "O65": [0.9, 7.01, 9.21], "O71": [4.44, 1.52, 3.59], "O72": [1.5, 9.42, 5.36], "O73": [0.09, 1.24, 10.0], "O77": [9.86, 10.87, 5.26], "O79": [1.44, 9.69, 8.16], "O80": [10.62, 2.4, 3.65], "O83": [0.26, 3.96, 6.13], "O84": [2.0, 7.74, 3.12], "O86": [9.27, 3.08, 1.47], "O89": [0.89, 2.47, 1.64], "Zn90": [0.13, 3.58, 8.04], "Zn91": [1.85, 2.41, -0.11], "Zn92": [9.47, 1.25, 8.48], "Zn95": [6.52, 0.85, 10.69], "Zn98": [10.41, 8.93, 4.92], "Zn102": [2.95, 9.21, 3.95], "Zn104": [10.18, 7.7, 8.13], "Os105": [-0.3, 2.04, 5.56]}}, {"charge": "+2", "unpaired_electrons": 1, "carriers": "on or beside the defect", "lowest_of_the_charges_tried_at_fermi_levels": "above 1.30 eV and below 1.88 eV", "formation_energy_in_r2scan_ev": 0.78, "correction_included_in_hse06_ev": 0.55, "bonds_of_the_added_Os": "O at 1.75, O at 1.89, O at 1.93, O at 2.04, O at 2.09, O at 2.17 Å", "atoms_with_most_spin": [{"atom": "Os105", "spin": 0.65}, {"atom": "O80", "spin": 0.19, "from_the_added_atom_angstrom": 1.7, "bonds": "Os at 1.75, In at 2.23 Å"}], "other_minima": [{"uncorrected_energy_over_this_in_hse06_ev": 0.09, "unpaired_electrons": 3}], "unpaired_electrons_tried_in_either_method": [1, 3], "starts": {"HSE06": 2, "r²SCAN": 12}, "largest_force_ev_per_angstrom": 0.026, "relaxed_positions_of_atoms_that_moved_over_0.15_angstrom": {"Ga2": [4.85, 2.81, 1.35], "Ga5": [0.52, 10.32, 9.68], "Ga10": [0.31, 5.62, 10.36], "In19": [1.76, 7.93, 6.89], "In20": [1.9, 0.25, 6.51], "In21": [2.34, 1.88, 3.12], "In23": [0.17, 4.24, 2.56], "In24": [2.76, 7.65, -0.35], "In28": [8.35, 3.65, 10.17], "O30": [9.87, 9.28, 9.13], "O40": [9.46, 5.44, 10.05], "O41": [1.18, 4.17, 9.5], "O44": [0.41, 1.64, 7.3], "O45": [3.3, 1.83, 1.2], "O46": [1.27, 5.61, 1.29], "O47": [4.07, 6.98, 1.11], "O52": [8.84, 2.2, 5.64], "O55": [1.85, 1.88, 5.18], "O58": [6.87, 4.99, 10.33], "O65": [0.91, 6.98, 9.23], "O71": [4.45, 1.57, 3.56], "O73": [0.09, 1.2, 10.03], "O77": [9.83, 10.81, 5.29], "O80": [10.71, 2.31, 3.55], "O83": [0.28, 3.99, 6.1], "O84": [2.0, 7.76, 3.15], "O86": [9.25, 3.1, 1.46], "O89": [0.9, 2.51, 1.57], "Zn90": [0.18, 3.54, 8.0], "Zn91": [1.88, 2.39, -0.14], "Zn95": [6.55, 0.87, 10.68], "Zn102": [2.94, 9.24, 3.98], "Zn104": [10.18, 7.64, 8.15], "Os105": [-0.28, 2.06, 5.55]}}, {"charge": "+1", "unpaired_electrons": 2, "carriers": "on or beside the defect", "lowest_of_the_charges_tried_at_fermi_levels": "above 1.88 eV", "formation_energy_in_r2scan_ev": 1.71, "correction_included_in_hse06_ev": 0.2, "bonds_of_the_added_Os": "O at 1.96, O at 1.97, O at 2.02, O at 2.04, O at 2.08, O at 2.11 Å", "atoms_with_most_spin": [{"atom": "Os105", "spin": 1.45}, {"atom": "O80", "spin": 0.14, "from_the_added_atom_angstrom": 2.0, "bonds": "Os at 2.02, In at 2.15, In at 2.21, In at 2.47 Å"}, {"atom": "O44", "spin": 0.11, "from_the_added_atom_angstrom": 2.0, "bonds": "Os at 1.97, Zn at 2.02, Zn at 2.14, In at 2.21 Å"}, {"atom": "O52", "spin": 0.1, "from_the_added_atom_angstrom": 2.0, "bonds": "Ga at 1.87, Ga at 1.94, Os at 1.96 Å"}], "other_minima": [{"uncorrected_energy_over_this_in_hse06_ev": 0.43, "unpaired_electrons": 2}], "unpaired_electrons_tried_in_either_method": [0, 2, 4], "starts": {"HSE06": 2, "r²SCAN": 10}, "largest_force_ev_per_angstrom": 0.037, "relaxed_positions_of_atoms_that_moved_over_0.15_angstrom": {"O44": [0.24, 1.64, 7.3], "O77": [9.86, 10.78, 5.19], "O80": [11.09, 1.92, 3.09]}}, {"charge": "0", "unpaired_electrons": 1, "carriers": "on or beside the defect", "formation_energy_in_r2scan_ev": 3.85, "bonds_of_the_added_Os": "O at 1.98, O at 2.02, O at 2.13, O at 2.14, O at 2.15, O at 2.18 Å", "atoms_with_most_spin": [{"atom": "Os105", "spin": 0.78}], "other_minima": [{"uncorrected_energy_over_this_in_hse06_ev": 0.35, "unpaired_electrons": 3, "carriers": "some away from the defect"}], "unpaired_electrons_tried_in_either_method": [1, 3, 5], "starts": {"HSE06": 2, "r²SCAN": 10}, "largest_force_ev_per_angstrom": 0.036, "relaxed_positions_of_atoms_that_moved_over_0.15_angstrom": {"In20": [1.74, 0.26, 6.61]}}, {"charge": "−1", "unpaired_electrons": 0, "carriers": "on or beside the defect", "formation_energy_in_r2scan_ev": 6.59, "correction_included_in_hse06_ev": 0.1, "bonds_of_the_added_Os": "O at 2.06, O at 2.11, O at 2.17, O at 2.17, O at 2.18, O at 2.29 Å", "other_minima": [{"uncorrected_energy_over_this_in_hse06_ev": -0.16, "unpaired_electrons": 2, "carriers": "some away from the defect"}, {"uncorrected_energy_over_this_in_hse06_ev": 0.81, "unpaired_electrons": 4, "carriers": "some away from the defect"}], "unpaired_electrons_tried_in_either_method": [0, 2, 4], "starts": {"HSE06": 3, "r²SCAN": 12}, "largest_force_ev_per_angstrom": 0.024, "relaxed_positions_of_atoms_that_moved_over_0.15_angstrom": {"Ga1": [3.65, 10.61, 8.88], "In20": [1.65, 0.29, 6.54], "In23": [0.06, 3.97, 2.78], "O44": [0.22, 1.67, 7.52], "O50": [3.65, 11.0, 7.07], "O66": [7.29, 8.1, 5.41], "O79": [1.51, 9.81, 8.34], "Os105": [-0.07, 1.95, 5.45]}}]}